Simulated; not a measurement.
{"formula": "LiErGe", "space_group": "P-62m", "property": "surface energy and work function", "of": {"face": "(1 0 -1 0)", "terminations": ["Ge, with Er at 0.55 Å beneath it as cut", "Li, with LiErGe at 1.41 Å beneath it as cut"]}, "method": {"name": "r²SCAN on a slab", "program": "our DFT code", "known_error": "In our r²SCAN tests, work functions were 0.2 eV too low on average and up to 0.7 (37 faces of 16 crystals), and five elements' mean surface energies within 21% of measurement; compounds' are untested."}, "notes": ["The surface stress is rough: in our test on one face of a metal, it went from 0.8 to 1.9 N/m with the mesh and the thickness.", "The cut breaks 20.5 Li–Er (3.19 to 3.32 Å), 10.2 Er–Ge (2.96 Å), 10.2 Li–Ge (2.75 Å) and 6.8 Er–Er (3.61 Å) bonds per nm², for the two new faces together.", "The slab's two sides differ, so its energy and stress are their means, and any pair of numbers is in the order of the terminations.", "The slab is bare and stoichiometric. A learned potential (PET-OMat) chose its cut and starting positions, from which r²SCAN relaxed it, with its middle held. A reconstruction may have been missed, and no other thickness was tried.", "The remaining notes are on the crystal's structure and ground state.", "Er is calculated as trivalent, with its 4f electrons held in the core, so their moment and levels are left out. Its PAW file is pslibrary's, regenerated with an added f projector that was set by agreement with VASP."], "caution": "The crystal's structure or ground state is in some doubt; see the notes after the results.", "structure": {"cell": {"a": 6.989, "c": 4.195}, "sites": [["Li", "3f", 0.2332, 0, 0], ["Er", "3g", 0.5763, 0, 0.5], ["Ge", "1b", 0, 0, 0.5], ["Ge", "2c", "1/3", "2/3", 0]], "relaxed_in": "r²SCAN", "starting_structure": "a calculated one from the Materials Project", "slab": {"atoms": 27, "thickness_A": 18.2, "surface_cell": {"a": 4.2, "b": 6.99, "gamma": 90.0}}}, "values": {"mean_surface_energy_J_per_m2": 1.43, "work_function_eV": [4.24, 2.88], "mean_tensile_surface_stress_averaged_over_directions_N_per_m": 0.2, "outer_atoms_move_out_from_slab_middle_A": [{"Ge": -0.21}, {"Li": -0.02}]}, "ground_state": {"method": "r²SCAN", "program": "our DFT code", "energy_above_hull_meV_per_atom": 0, "magnetic_order_without_4f_moments": "none"}, "notes_on_the_results": {"notes": ["Another cut of this face gives 1.39 J/m², as the mean of its two sides.", "Another cut of this face gives 1.42 J/m².", "The remaining notes are on the crystal's structure and ground state.", "Learned potentials relaxed some other structures of this formula and put them higher, and DFT didn't calculate them, so one may still be lower.", "The ground state's bands, in r²SCAN, touch or overlap only slightly, and that functional can close a real gap."]}, "run_times": {"this_property": ["The learned potential PET-OMat, first guess at the structure, which DFT may not use (9 atoms): 8 s on 4 vCPUs (AMD EPYC).", "The learned potential PET-OMat, screening and relaxations of candidate slabs, 3 runs (at most 112 atoms): from 28 s (1 face) to 3.5 min (11 faces) on 16 vCPUs, summing to 4.7 min.", "Our DFT code, r²SCAN relaxation in a fixed cell, 6 runs (cell with vacuum): from 21 s (27 atoms, 54 k-points, 4 steps) to 9.7 min (72 atoms, 15 k-points, 20 steps) on 16 vCPUs, summing to 13 min.", "Our DFT code, r²SCAN single point, 7 runs: from 16 s (27 atoms, 64 k-points, cell with vacuum) to 12 min (72 atoms, 28 k-points, cell with vacuum) on 16 vCPUs, summing to 20 min.", "Our DFT code, r²SCAN single point, 3 runs (9 atoms): from 44 s (1,024 k-points) to 2.7 min (1,225 k-points) on 4 vCPUs (Intel Xeon), summing to 5.6 min.", "Our DFT code, r²SCAN single point with band energies, 2 runs (cell with vacuum): 40 s (36 atoms, 49 k-points, bands at 13 k-points) and 8.8 min (72 atoms, 28 k-points, bands at 17 k-points) on 16 vCPUs.", "Together these used 13 vCPU-hours.", "These runs were for 6 cuts of its faces together."]}}